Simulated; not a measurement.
{"step": "SiH3SiHSiH3* → SiH3SiH* + SiH3*", "face": "Ti₅Si₃(0001)", "about": "Part of a network of reactions for the thermal atomic layer deposition of Ti5Si3 on itself. The slab was cut from the crystal at rev-vdW-DF2's lattice (a = 7.444, c = 5.105 Å), and is 7.7 Å thick, with its lowest 53% of atoms held and Si and Ti outermost. In rev-vdW-DF2 it had the lowest surface energy of 13 endings of 3 low-index faces that aren't polar, each in its smallest cell, at chemical potentials midway between those of the film's equilibria with its two neighbouring solids. It's a magnet in rev-vdW-DF2, with up to 0.3 μB on an atom, and the learned potentials that proposed its structures take no spin. In rev-vdW-DF2's tests of this slab with Cl, CO and an adatom, a finer k-mesh than the energies' moved an energy of adsorption by up to 0.005 eV (0.2%), and more held layers by 0.08 eV (3.8%), where the percentages are of those energies' mean size. The moments lie in the slab's held underside, and the calculated crystal has none. They vary by a few μB a cell with the method and the k-mesh, at little cost in energy. r²SCAN+rVV10 would make the clean slab a stronger magnet, and 10 meV an atom lower than without spin, but that state isn't used.", "method": "Plane-wave PAW DFT in our DFT code. rev-vdW-DF2 made the structures and vibrations, from starts that learned potentials proposed, and r²SCAN+rVV10, optB88-vdW and RPBE are single points on those structures. optB88-vdW is close kin to rev-vdW-DF2, so their agreement shows little, and RPBE has no dispersion, so it binds large fragments too weakly. A star marks what is adsorbed. Each fragment is alone in its cell on a clean face, where a film that grows is crowded and rough. Energies are electronic, with no zero-point energy unless they say so. The slab is Ti54Si36, with its lowest 48 atoms held, in a cell of 1.44 nm² by 25 Å, with a dipole correction. Its k-mesh is 2×2 shifted for structures and 3×3 shifted for energies, which are extrapolated from a Gaussian smearing of 0.2 eV. Each energy had a search for lower electronic states. rev-vdW-DF2's also tested for a magnet, and the other methods have spin only where it found one. Wavenumbers are with the slab held still, so by the reduced mass the stretch of a bond to one of its atoms is too low, by up to about half where that atom is much the lighter. Reactants and products are each at their lowest found, and apart, from runs that aren't among those timed here. Atoms count as bonded within 1.22 times the sum of their covalent radii plus 0.1 Å, and hollows of different stacking aren't told apart.", "search": "The learned potential PET-MAD began 18 scans and 40 guesses with the bonds half made, and refined the lowest, which it also tried at 24 other places. Another learned potential climbed from 32 copies of the lowest tops. A second search began from a low pose of SiH3SiHSiH3* that DFT had relaxed. DFT tried 3 of the lowest paths, and a lower one may exist. Moves between sites and conformers are taken to be faster than the step. One calculator jumped between all these structures, which is the likely cause of any warning on its trajectory's energy.", "known_errors": ["Against 15 barriers of small molecules on Ru, Rh, Ir and NiAl, derived from measurements (three are those of functionals that match molecular beams, one of them RPBE), the mean absolute error was 0.41 eV (46% of the mean size) in rev-vdW-DF2, 0.50 (55%) in r²SCAN+rVV10, 0.35 (39%) in optB88-vdW and 0.16 (18%) in RPBE. On average rev-vdW-DF2 put the 7 from the gas 0.56 eV (77%) too low, the 5 splittings on the surface 0.29 eV (31%) too low and the 3 recombinations 0.28 eV (22%) too high. In rev-vdW-DF2, 29 differences between them of over 0.2 eV (0.87 on average) were 58% off, and 86% had the right sign. So rev-vdW-DF2 missed our pass mark (0.2 eV and 25%, with differences under 50% off and 85% right in sign). RPBE met it. Trends between faces are barely tested. No measured case had a halogen, a precursor or a large ligand, or was on Mo or a silicide.", "A random 162 steps were searched again on PET-MAD alone, about three times as hard and from another seed. In rev-vdW-DF2 its top was over 0.1 eV lower (about 14% of a typical barrier) in 24, and that much higher in 11. Only 10 of the lower ones were converged saddles that lead to the products, and those were at most 0.5 eV lower.", "As a test of the program alone, VASP made r²SCAN+rVV10 single points on the same structures for 1099 steps of smaller fragments without spin. Its barriers differed from our DFT code's by a mean 0.004 eV (0.6% of their mean size), and by at most 0.03."], "outcome": "On the lowest proposed path DFT found no saddle, and its start relaxed straight to the products. The top is no stationary point: DFT relaxed it with its reacting coordinates held where PET-MAD's path was highest, and with springs on any other bond within the adsorbate that was about to part.", "top_above_the_reactants_eV": {"r²SCAN+rVV10": 0.43, "optB88-vdW": 0.57, "RPBE": 0.55}, "reaction_energy_eV": {"rev-vdW-DF2": -1.16, "r²SCAN+rVV10": -1.2, "optB88-vdW": -1.12, "RPBE": -1.0, "range": "0.20 eV, 18% of their mean size (0.08 eV without RPBE)", "signs": "agree"}, "rates": {"about": "By transition-state theory, at kT/h over the highest in free energy of the top and the two sides, with no tunnelling, diffusion or count of equivalent paths. Where two fragments meet, a constant is per site, and is to be multiplied by both coverages. The adsorbate's atoms vibrate harmonically on a rigid slab, with imaginary modes and those under 50 cm⁻¹ raised to that, which understates the entropy of what is loosely bound.", "°C": [200, 300, 400], "forward": {"rev-vdW-DF2_zero_point_change_to_the_top_eV": -0.08, "rev-vdW-DF2_prefactor_over_the_top_at_300_°C_per_s": "3.4e+12", "log10_rate_constant_per_s": {"rev-vdW-DF2": [9.2, 9.8, 10.2], "r²SCAN+rVV10": [8.7, 9.4, 9.9], "optB88-vdW": [7.2, 8.2, 8.9], "RPBE": [7.5, 8.4, 9.0], "range": [2.0, 1.6, 1.3], "range_without_RPBE": [2.0, 1.6, 1.3]}}, "backward": {"rev-vdW-DF2_zero_point_change_to_the_top_eV": -0.06, "rev-vdW-DF2_prefactor_over_the_top_at_300_°C_per_s": "9.1e+12", "log10_rate_constant_per_s": {"rev-vdW-DF2": [-3.0, -0.2, 1.8], "r²SCAN+rVV10": [-3.9, -0.9, 1.2], "optB88-vdW": [-4.4, -1.4, 0.8], "RPBE": [-2.9, -0.1, 1.9], "range": [1.5, 1.3, 1.1], "range_without_RPBE": [1.4, 1.2, 1.0]}}}, "in_rev-vdW-DF2": {"apart": {"SiH3SiHSiH3*": "Si to 1 Ti (×2); H to 1 Ti (×3); Si to 3 Ti", "SiH3*": "Si to 3 Ti; H to 1 Ti (×2)", "SiH3SiH*": "Si to 3 Ti; H to 1 Ti (×2); Si to 1 Ti"}, "along_the_path": {"top": {"eV_against_the_top_on_the_structures_mesh": 0.0, "parting_Si1–Si5_Å": 3.28, "bonded": "Si to 1 Si and 2 Ti; H to 1 Ti (×4); Si to 3 Si and 2 Ti; Si to 1 Ti"}, "after": {"eV_against_the_top_on_the_structures_mesh": -0.69, "parting_Si1–Si5_Å": 4.36, "bonded": "Si to 3 Ti; H to 1 Ti (×4); Si to 3 Si and 2 Ti; Si to 1 Ti"}}, "at_the_top": {"bonds_to_the_slab_Å": {"Si1–Ti(s)": [2.5, 2.52], "Si1–Si(s)": [2.51], "H2–Ti(s)": [1.88], "H4–Ti(s)": [1.87], "Si5–Ti(s)": [2.48, 2.78], "Si5–Si(s)": [2.56, 2.62, 2.85], "H6–Ti(s)": [2.0], "Si7–Ti(s)": [2.86], "H10–Ti(s)": [1.94]}, "own_bonds_Å": {"Si1–H2": 1.64, "Si1–H3": 1.5, "Si1–H4": 1.63, "Si5–H6": 1.64, "Si5–Si7": 2.36, "Si7–H8": 1.5, "Si7–H9": 1.49, "Si7–H10": 1.59}, "bader_charge_e": -1.2, "bader_charges_e": {"Si1": 1.18, "Si5": 0.24, "Si7": 1.83}, "work_function_eV": {"clean": 4.54, "with_it": 4.48}, "d_band_centre_of_the_bonded_atoms_when_clean_eV": 1.0, "moment_of_the_cell_μB": {"clean": 2.07, "with_it": 2.34}, "largest_move_of_a_slab_atom_Å": 0.19, "wavenumbers_cm-1": "61 79 95 139 145 224 238 323 330 340 413 425 452 490 517 632 708 745 891 894 1161 1306 1359 1372 1389 1411 1570 2116 2134 2147", "structure_Å": "Si1 0.00 0.00 1.74; H2 1.55 -0.51 1.79; H3 -0.03 0.55 3.13; H4 -1.60 -0.32 1.70; Si5 1.96 2.58 1.20; H6 0.67 3.45 1.72; Si7 3.85 3.03 2.54; H8 3.57 4.17 3.47; H9 4.34 1.87 3.34; H10 5.15 3.59 1.80; Ti(s) -1.59 -0.43 -0.17; Ti(s) 1.68 -0.35 -0.08; Si(s) -0.05 1.61 -0.18; Ti(s) 2.17 2.41 -1.26; Ti(s) 0.07 4.20 -0.04; Si(s) 2.54 4.74 -0.05; Si(s) 4.00 1.02 -0.04; Ti(s) 4.87 3.39 -0.11"}}, "notes": ["Another path has a saddle in rev-vdW-DF2, at +0.25 eV from this top."], "doubts": ["Some of these results are doubtful; see the notes after them."], "notes_on_the_results": {"doubts": ["SiH3SiHSiH3* has no spin in r²SCAN+rVV10, which would make the slab a stronger magnet. Its energy includes rev-vdW-DF2's change with spin less the clean slab's, of -0.01 eV.", "SiH3SiHSiH3* had the program's warning on its electronic state: unconfirmed state.", "SiH3* has no spin in r²SCAN+rVV10, which would make the slab a stronger magnet. Its energy includes rev-vdW-DF2's change with spin less the clean slab's, of -0.02 eV.", "SiH3* had the program's warning on its electronic state: unconfirmed state.", "SiH3SiH* has no spin in r²SCAN+rVV10, which would make the slab a stronger magnet. Its energy includes rev-vdW-DF2's change with spin less the clean slab's, of -0.01 eV.", "SiH3SiH* had the program's warning on its electronic state: unconfirmed state.", "The top has no spin in r²SCAN+rVV10, which would make the slab a stronger magnet. Its energy includes rev-vdW-DF2's change with spin less the clean slab's, of -0.01 eV.", "The top had the program's warning on its electronic state: unconfirmed state."]}, "run_times": ["a search for a fragment's poses with the learned potential PET-MAD (100 atoms): 720 s on 16 vCPUs (AMD EPYC).", "a search for a step's saddles with the learned potential PET-MAD, 2 runs (100 atoms): 2,108 to 2,487 s each on 16 vCPUs (Intel Xeon).", "rev-vdW-DF2 search for a saddle and its ends in our DFT code, with the learned potential PET-MAD choosing the steps, 4 runs (100 atoms): 1,565 to 15,756 s each on 16 vCPUs (AMD EPYC, Intel Xeon).", "rev-vdW-DF2 relaxation of a slab in our DFT code (90 atoms): 360 s on 16 vCPUs (AMD EPYC).", "rev-vdW-DF2 single point on a slab in our DFT code, with a search for lower electronic states, 5 runs (90 to 100 atoms): 38 to 9,352 s each on 16 vCPUs (AMD EPYC, Intel Xeon).", "r²SCAN+rVV10 single point on a slab in our DFT code, with a search for lower electronic states, 2 runs (90 to 100 atoms): 188 to 334 s each on 16 vCPUs (AMD EPYC, Intel Xeon).", "optB88-vdW single point on a slab in our DFT code, with a search for lower electronic states, 2 runs (90 to 100 atoms): 889 to 2,094 s each on 16 vCPUs (AMD EPYC).", "RPBE single point on a slab in our DFT code, with a search for lower electronic states, 2 runs (90 to 100 atoms): 1,175 to 1,222 s each on 16 vCPUs (AMD EPYC).", "searches for saddles and their ends with a learned potential, and not DFT (100 atoms): 25 s on one shared H100.", "rev-vdW-DF2 force constants of an adsorbate by finite differences in our DFT code, 2 runs (100 atoms): 1,186 to 2,693 s each on 16 vCPUs (AMD EPYC, Intel Xeon)."]}